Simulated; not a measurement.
{"formula": "SbBO3", "space_group": "Cc", "property": "second-order optical susceptibility", "method": {"name": "r²SCAN perturbation theory to third order, for the electrons at low frequency with the ions held, on the structure from r²SCAN+rVV10", "program": "The DFT code, with our own scripts for the figures over directions", "known_error": "In our tests on 17 crystals with gaps over 1.5 eV in r²SCAN, a main entry was typically 15% from the one measured with infrared light and at worst 3 times it, in NaNO₂, and small entries were far rougher."}, "notes": ["The response has local fields but no excitons, and keeps r²SCAN's own gap, which is about 4.1 eV on its k-mesh, though a mesh can miss the band edges.", "d is half of χ⁽²⁾, in Voigt's notation with x along a, y along b and z normal to both. Symmetry, and Kleinman's at low frequency, gives the entries that aren't listed, and all change sign in the inverted crystal.", "A powder's d is Kurtz and Perry's root mean square over orientations, which ignores phase matching. The largest d is a size, without its sign.", "The values leave out spin–orbit coupling.", "The remaining notes are on the crystal's structure and ground state.", "The gap in r²SCAN+rVV10 is typically 20 to 30% too narrow, by our tests."], "values": {"powder_d_pm_per_V": 4.54, "largest_d_with_pump_and_harmonic_polarised_alike_pm_per_V": 6.41, "light_polarised_for_that_d": "at θ = 19° from z and φ = 180° from x", "d_pm_per_V": {"d33": 6.28, "d12": 3.67, "d31": 3.03, "d32": 1.14, "d11": -0.48, "d13": -0.2}, "refractive_indices_for_light_polarised": {"along z": 1.799, "along a": 1.93, "along b": 1.947}, "miller_ratio_pm_per_V": 0.264}, "structure": {"cell": {"a": 4.904, "b": 8.783, "c": 6.389, "beta": 96.12}, "sites": [["Sb", "4a", 0, 0.1587, 0], ["B", "4a", 0.0065, 0.473, 0.8324], ["O", "4a", 0.0665, 0.3219, 0.7949], ["O", "4a", 0.1972, 0.4188, 0.2935], ["O", "4a", 0.2555, 0.0073, 0.894]], "relaxed_in": "r²SCAN+rVV10", "starting_structure": "a calculated one from the Alexandria database"}, "ground_state": {"method": "r²SCAN+rVV10", "program": "dft", "energy_above_hull_meV_per_atom": 93, "magnetic_order": "none"}, "notes_on_the_results": {"notes": ["Miller's ratio is the powder's d over the cube of the mean linear susceptibility. The run bounds its own numerical error at 0.02 pm/V in an entry of d.", "The remaining notes are on the crystal's structure and ground state.", "Another structure of this formula, one built by analogy with a form of BiBO₃, in space group P2_1/c, lies 59 meV per atom below the crystal."]}, "run_times": {"this_property": ["r²SCAN DFPT Raman tensors and χ⁽²⁾ with their ground state (10 atoms, 48 k-points, further k-points of its own for the field's response): 50 s on 16 vCPUs (Intel Xeon)."]}}